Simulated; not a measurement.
{"formula": "CeFe4P12", "space_group": "Im-3", "property": "the bulk modulus, at the volume where the RPA's energy is least", "method": {"name": "the RPA on the bulk modulus, starting from the crystal as relaxed in r²SCAN", "program": "VASP 6.6.1; our DFT code", "by_quantity": ["bulk modulus: RPA"], "in_general": "Exact exchange plus correlation in the random-phase approximation (RPA), on r²SCAN's orbitals (usually PBEsol's with Na), at five volumes, without vibrations. The ground state's method gives the curve's shape. Against measurements listed by Goldzak et al. (2022) and Levämäki et al. (2014), it missed on average by 2% for seven simple insulators, 4% for ten nonmagnetic transition metals and 7% for five soft metals. r²SCAN missed by 3, 8 and 6%. VASP gives the exchange and correlation energies, or our DFT code for a soft metal, and the other repeats them only in a separate check. Our own scripts choose the cells, combine and extrapolate the runs, and fit the curve.", "caveats": ["The error is judged from the energies' scatter and their changes with the settings, and from the error of the volume, on which a modulus depends steeply. It leaves out the RPA's own error."]}, "notes": ["The error is judged from the energies' scatter and their changes with the settings, and from the error of the volume, on which a modulus depends steeply. It leaves out the RPA's own error. The calculations went as far as 16 k-points, with reduced cutoffs on the finest mesh."], "structure": {"cell": {"a": 7.761}, "sites": [["Ce", "2a", 0, 0, 0], ["Fe", "8c", 0.25, 0.25, 0.25], ["P", "24g", 0, 0.151, 0.3513]], "relaxed_in": "r²SCAN", "starting_structure": "a calculated one from the Materials Project"}, "values": {"bulk_modulus_by_the_RPA_in_GPa": 196}, "notes_on_the_results": {"notes": ["VASP calculated the energy by the RPA, with exact exchange, on r²SCAN's orbitals, at 11.26, 12.14, 13.08, 14.10 and 15.20 Å³ per atom. At each volume, r²SCAN relaxed the atoms.", "Bulk modulus by the RPA: 196 ± 16 GPa, at zero pressure and without vibrations. That is at 13.66 Å³ per atom, where its energy is least.", "From the same cells r²SCAN gives 169 GPa, at its own 13.75 Å³ per atom.", "At those volumes the RPA's energy lies 358, 134, 0, 8 and 82 meV per atom above the lowest of them, and r²SCAN's figures are 337, 121, 14, 0 and 62.", "r²SCAN's curve is scaled and tilted to fit the RPA's energies, which scatter about it by 11.3 meV per atom. The symmetry is kept, so nothing here tests whether the crystal is stable."], "on_the_method": {"uncertainty_of_the_calculation": {"bulk modulus": "15 GPa"}}}, "run_times": {"this_calculation": ["Our DFT code, r²SCAN relaxation in a fixed cell, 7 runs (17 atoms, 6×6×6 k-mesh): from 9 s (4 steps) to 45 s (5 steps) on 16 vCPUs (AMD EPYC), summing to 2.1 min."]}}